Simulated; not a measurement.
{"formula": "Mg6TiO8", "space_group": "Fm-3m", "property": "point defect", "of": {"defect": "O vacancy", "site": ["O", "24e", 0.2319, 0, 0]}, "method": {"name": "DD-RSH-CAM supercell at one k-point, with the atoms held where r²SCAN left them after a search in PBEsol, and corrected for its size", "program": "Our DFT code for the hybrid's energies, with VASP 6.6.1 for the search and the defect's orbitals, our DFT code for the band gap and the permittivities, and pydefect 0.10.1 for the correction", "known_error": "Seven anion vacancies' levels were 0.2 eV from measured ones on average. Those checks against measurement, and any on this hybrid's levels in the notes, took its energies from VASP, and weren't repeated with our DFT code's, which are used here."}, "notes": ["Charges from +2 to 0 were calculated, in a supercell of 90 atoms whose images lie 10.3 Å apart. There, at one mean-value k-point, away from Γ, VASP relaxed seven defect structures with PBEsol, and then, with r²SCAN, the best at each charge that the defect held. A relaxation stops, often at its first step in the second functional, once it is predicted to gain under 4 meV more in the first or 8 meV in the second, and that gain is counted. One that runs out of steps may have up to 50 meV left. The size correction (after Kumagai and Oba) uses a static permittivity of 11.9. Of two sites it is on the one that is lowest at a charge of +2, by 1.31 eV in PBEsol. Its other charges were started only there, and on another site its levels may differ.", "The remaining notes are on the crystal's structure and ground state.", "In a wide-gap oxide of Ti, V, Nb, Ta, Mo or W, the gap in r²SCAN is typically 0 to 15% below the measured edge of absorption, by our tests."], "caution": "Some of these results are doubtful; see the notes after them.", "values": {"host_band_gap_eV": 7.76, "stable_charges": [2, 1, 0], "further_charges_may_be_stable": true, "transition_levels": [{"charges": "+2/+1", "above_valence_band_eV": 4.29, "below_conduction_band_eV": 3.47}, {"charges": "+1/0", "above_valence_band_eV": 5.29, "below_conduction_band_eV": 2.47}]}, "structure": {"cell": {"a": 8.427}, "sites": [["Mg", "24d", 0, 0.25, 0.25], ["Ti", "4a", 0, 0, 0], ["O", "8c", 0.25, 0.25, 0.25], ["O", "24e", 0.2319, 0, 0]], "relaxed_in": "r²SCAN", "starting_structure": "a calculated one, made by putting other elements into a structure from the Materials Project or the Crystallography Open Database and relaxing it with the learned potential PET-OMat"}, "ground_state": {"method": "r²SCAN", "program": "our DFT code", "energy_above_hull_meV_per_atom": 32, "magnetic_order": "none"}, "notes_on_the_results": {"notes": ["VASP then ran DD-RSH-CAM on three of the defect's structures and on the perfect cell, with the atoms held. Those are the states that were stable in r²SCAN or might become so, and the hybrid hasn't tested any other charge. The valence-band top is the perfect cell's highest level, moved by r²SCAN's step from its k-point to the true top, and the gap of 7.8 eV is DD-RSH-CAM's by our DFT code. DD-RSH-CAM's share of exact exchange falls from 100% at short range to 30% at long range, which is the inverse of the crystal's electronic permittivity, and is half way between at 0.3 Å. Where a band edge is made of d levels whose shell isn't full, DD-RSH-CAM's gap can be far too wide: by 1 to 3 eV in the monoxides from MnO to NiO (Liu et al., 2020, J. Phys.: Condens. Matter 32, 015502). In our tests it is 0.7 eV too wide in TiO₂, whose shell is empty, and in LiCoO₂, whose cobalt has no moment, it is 6.5 eV where HSE06 gives 4.2. Our DFT code then ran each of VASP's DD-RSH-CAM supercells again, with its own PAW files, starting from VASP's spins, and sought no other spin. The hybrid's energies and forces, the potentials for its size corrections and the perfect cell's levels are all our DFT code's. VASP's runs give only the shapes and heights of the defect's orbitals, which decide whether a state counts, and the atoms' shares of the spin.", "As the Fermi level rises through the gap, the defect's charge goes from +2 to +1, then 0. (+2/+1) lies 4.29 eV above the valence-band top and 3.47 eV below the conduction-band bottom. (+1/0) lies 5.29 eV above the valence-band top and 2.47 eV below the conduction-band bottom. No negative state was found to be stable in the gap.", "Counting from the valence-band top, the study from r²SCAN's energies, in HSE06's gap of 5.5 eV, has (+2/+1) at 3.01 eV; (+1/0) at 4.03 eV. That puts (+2/+1) 2.46 eV and (+1/0) 1.44 eV below HSE06's conduction-band bottom.", "At a charge of +2, its nearest Ti (at first 1.95 Å away) moves about 0.25 Å outwards, and its 4 nearest Mg (at first 2.11 Å away) move about 0.25 Å outwards. At a charge of +1, with one unpaired electron and 41% of the atoms' spin on one Ti, its nearest Ti (at first 1.95 Å away) moves about 0.1 Å outwards, and its 4 nearest Mg (at first 2.11 Å away) move about 0.1 Å outwards. At a charge of 0, its nearest Ti (at first 1.95 Å away) moves by under 0.05 Å on average, and its 4 nearest Mg (at first 2.11 Å away) move about 0.05 Å outwards.", "At a charge of +2, DD-RSH-CAM leaves a force of 0.8 eV/Å, net of any in the perfect cell, on an atom, so that state might gain up to some tenths of an eV by relaxing.", "No run was made at a negative charge, since the search stops where PBEsol shows no level of the defect's own for more electrons, so such a state isn't ruled out."]}, "run_times": {"this_property": ["Our DFT code, r²SCAN DFPT permittivity and Born charges with their ground state (15 atoms, 4×4×4 k-mesh, further k-points of its own for the field's response): 9 s on 4 vCPUs (AMD EPYC).", "Our DFT code, RPA@r²SCAN dielectric matrix at one q-point with its ground state (15 atoms, 4 k-points, 1,343 empty bands, 150 eV screening cutoff): 11 s on 16 vCPUs (AMD EPYC).", "Our DFT code, DD-RSH-CAM single point (15 atoms, 4×4×4 k-mesh): 15 s on 16 vCPUs (AMD EPYC).", "Our DFT code, DD-RSH-CAM's screened stand-in single point with band energies (15 atoms, 4×4×4 k-mesh, bands at 1 k-point): 23 s on 16 vCPUs (AMD EPYC).", "Our DFT code, r²SCAN single point (15 atoms, 4×4×4 k-mesh): 7 s on 4 vCPUs (AMD EPYC).", "Our DFT code, HSE06 single point with band energies (15 atoms, 4×4×4 k-mesh, bands at 1 k-point): 16 s on 16 vCPUs (AMD EPYC).", "Our DFT code, r²SCAN single point with band energies (15 atoms, 5×5×5 k-mesh, bands at 4 k-points): 6 s on 4 vCPUs (AMD EPYC).", "Our DFT code, r²SCAN DFPT Γ-point phonons, permittivity and Born charges with their ground state (15 atoms, 4×4×4 k-mesh, further k-points of its own for the field's response): 20 s on 16 vCPUs (AMD EPYC).", "pydefect, finite-size charge corrections, 11 runs: 2 to 3 s each on 4 vCPUs, summing to 27 s.", "Our DFT code, DD-RSH-CAM single point of a supercell, 4 runs (1 k-point): from 9.7 min (90 atoms) to 27 min (89 atoms, spin-polarised) on 4 vCPUs (Intel Xeon), summing to 62 min.", "Its runs, timed or not, include those on the perfect crystal, and the semilocal search for the defect's structures."]}}